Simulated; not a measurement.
{"formula": "NbPdGa", "space_group": "I4mm", "property": "optical response and colour of a metal", "method": {"name": "r²SCAN", "program": "dft", "known_error": "In our tests on 21 metals, its reflectance near 633 nm missed the measured one by 4 percentage points in the median, but by 19 to 28 in copper, TiN and AuAl₂, and in an earlier test by 38 in VN."}, "notes": ["The spectrum is that of independent particles, without local fields or spin–orbit coupling. The free electrons' damping isn't calculated, but taken as 0.1 eV. The transitions between bands are smeared by 0.1 eV, and their lifetimes, which would smooth peaks and dips, are left out.", "A reflectance is a flat surface's at normal incidence, and the colour is that of its mirror reflection in daylight. They and ε are means over polarisations. The film is free-standing and has that mean ε, and the sunlight is AM1.5G. The sphere is far smaller than the wavelength, and a value for a range is a mean over photon energy.", "The lowest plasmon is taken as the first energy at which ε₁ rises through zero with an ε₂ under 2, or under 5 if that zero is sharp. The strongest peak of energy loss can lie far higher. Over 8 eV ε₁ often grazes zero, so the plasmon can be many eV wide, and another zero could have counted. Its energy hasn't been tested against measurement."], "values": {"unscreened_plasma_energy_of_free_electrons_eV": 4.56, "least_unscreened_plasma_energy_over_polarisations_eV": 3.98, "polarisation_of_plasmon_and_onset": "across c", "lowest_plasmon_eV": 16.39, "interband_onset_eV": 0.36, "reflectance_percent": {"450 nm": 49, "550 nm": 52, "633 nm": 53, "650 nm": 53}, "permittivity_at_633_nm": {"ε1": 3.4, "ε2": 23}, "interband_ε2": {"0.5 eV": 11, "0.75 eV": 23, "1 eV": 38, "1.25 eV": 36, "1.5 eV": 30, "2 eV": 22, "3 eV": 17, "5 eV": 13}, "colour_CIELAB": {"L*": 77, "a*": 1, "b*": 3, "C*": 3}, "sunlight_absorbed_by_an_opaque_piece_percent": 44, "daylight_through_a_10_nm_film_percent": 22, "width_of_hyperbolic_range_eV": 0.0, "absorption_of_a_small_sphere_in_water_um2_per_um3": {"400 to 700 nm": 12, "700 to 1350 nm": 4.4}, "mean_interband_ε2_from_800_to_2500_nm": 30}, "structure": {"cell": {"a": 2.907, "c": 11.008}, "sites": [["Nb", "2a", 0, 0, 0], ["Pd", "2a", 0, 0, 0.3168], ["Ga", "2a", 0, 0, 0.6704]], "relaxed_in": "r²SCAN", "starting_structure": "a calculated one from the Alexandria database"}, "ground_state": {"method": "r²SCAN", "program": "dft", "energy_above_hull_meV_per_atom": 52, "magnetic_order": "none"}, "notes_on_the_results": {"notes": ["The free electrons' plasma energy is 4.56 eV (4.8 across c and 4.0 along c). The plasmon is given for light polarised across c, where the crystal conducts best. That polarisation's ε₁ first rises through zero at 0.73 eV, but with an ε₂ of 32 that is too damped to count as a plasmon. The lowest zero that is sharp, or has little loss, is the plasmon at 16.39 eV.", "Up to 8 eV, the mean ε₂ of the transitions between bands has local peaks of 37 at 1.1 eV and 15 at 5.2 eV. For light polarised across c, the ε₂ of the transitions between bands first reaches 1 at 0.36 eV. A clear window, in which it stays under 1 just above the plasmon, is looked for only where the plasmon lies under 5 eV.", "At 633 nm, depending on the polarisation, it reflects 55% across c and 50% along c, a contrast of 5 points.", "The absorption of a small sphere of it in water has no strong, clear peak between 0.5 and 5 eV, but rises to 41 μm² per μm³ by 5 eV. The sphere's plasmon needs ε₁ near −3.5 and a small ε₂.", "From 4.65 eV to 5.15 eV, ε₁ is negative for one polarisation and positive for another, and that is the widest of several such stretches. But to count as hyperbolic it has to be larger in size than ε₂ in both, and no such range is 0.05 eV wide. Within that stretch it comes nearest at 4.96 eV, where ε is −2.2 + 11i across c and 2.3 + 14i along c."]}, "run_times": {"this_property": ["r²SCAN single point with independent-particle optics (3 atoms, 1,600 k-points, 48 bands, k·p interpolation between the k-points): 37 s on 4 vCPUs (AMD EPYC)."]}}